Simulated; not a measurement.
{"material": "amorphous Be₀.₆Hf₀.₄O₁.₄ on 4H-SiC", "family": "amorphous insulators on GaN and silicon carbide", "design": {"channel": "4H-SiC", "host": "Be", "guest": "Hf", "share": 0.4, "nitrogen": 0}, "what": "one periodic stack of amorphous Be₀.₆Hf₀.₄O₁.₄ and 4H-SiC(0001), with two interfaces", "formula": "Be27Hf18C120H24O75Si120", "method": "Quenched from the melt with the learned potential PET-MAD, and partly relaxed in r²SCAN with the channel's inner planes held. The barriers use this stack's line-up, HSE06 edges for the channel, and dielectric-dependent PBE0 edges for the vibrating glass. The channel is two mirrored halves, whose backs are capped with hydrogen and face each other across a gap.", "check_against_measurements": {"summary": "Barriers for holes were compared with 18 photoemission values from three groups, mostly of simple oxides on GaN. A change of insulator within one group's values was 0.63 eV off, against 1.03 eV for predicting no change, but among the metal oxides alone it was hardly better than predicting no change. Barriers for electrons failed the same check (1.6 eV off, no better than no change), and oxynitrides, the interface's own dipole and the other properties are unchecked.", "properties": {"barrier for holes": {"bar": "missed, with an error in a change of 0.63 eV, where 0.5 was allowed and predicting no change gives 1.03", "least_change_taken_as_resolved": "0.65 eV"}}, "failed": {"barrier for electrons": "an error in a change of 1.63 eV, against a bar of 0.50 and 1.60 for predicting no change"}}, "known_limit": "Against 12 measured cases on GaN and SiC, ten of this method's conduction edges were within about 0.8 eV, as often high as low. MgO's was about 3 eV too low, and that of an oxide of Al and Ti 1.5 eV too high. So a change in the barrier for electrons between insulators was no better than predicting none.", "caveats": ["By our own rule, a cell is partly crystallised if its cations' strongest Bragg peak is over half a perfect crystal's. Glassy ones have 0.15 to 0.4 of it, and some lie between.", "The hybrid's gaps of these glasses can miss those of real films by about 2 eV either way. Silica's is 9.9 eV against a measured 8.9 (Afanas'ev and Stesmans, 2000), and MgO's barriers on GaN are 2.3 eV for holes and 0.1 for electrons, against a measured 1.2 and 2.8 (Supardan and colleagues, 2019)."], "quench_ps": 13.8, "partly_crystallised": false, "strongest_bragg_peak_of_the_cations": 0.188, "barriers_ev": {"electrons": 1.675, "holes": 2.14}, "r2scan_gap_at_one_k_point_ev": 2.916, "largest_force_left_ev_angstrom": 0.1, "structure_from_learned_potential": {"lattice_angstrom": [[9.228, 5.328, 0.0], [-9.228, 5.328, 0.0], [0.0, 0.0, 44.168]], "sites_fractional": [["Si", 0.9957, 0.5002, 0.6201], ["Si", 0.169, 0.8364, 0.6208], ["Si", 0.999, 0.0051, 0.6202], ["Si", 0.1663, 0.3362, 0.6204], ["Si", 0.3311, 0.6659, 0.6208], ["Si", 0.3367, 0.1677, 0.6211], ["Si", 0.4949, 0.4998, 0.6217], ["Si", 0.6656, 0.8403, 0.6208], ["Si", 0.4991, 0.9997, 0.6198], ["Si", 0.6686, 0.3379, 0.6202], ["Si", 0.8331, 0.6744, 0.6203], ["Si", 0.8339, 0.1704, 0.6181], ["C", 0.1645, 0.6669, 0.607], ["C", 0.3345, 0.0017, 0.6058], ["C", 0.1685, 0.169, 0.607], ["C", 0.3321, 0.5008, 0.6061], ["C", 0.4982, 0.8333, 0.6062], ["C", 0.5013, 0.3368, 0.6068], ["C", 0.6633, 0.67, 0.6078], ["C", 0.8322, 0.0025, 0.6052], ["C", 0.6657, 0.1691, 0.6061], ["C", 0.8324, 0.5059, 0.6059], ["C", 0.0014, 0.8383, 0.6068], ["C", 0.0006, 0.3367, 0.6053], ["Si", 0.1662, 0.6665, 0.5638], ["Si", 0.3335, 0.0003, 0.5634], ["Si", 0.167, 0.1669, 0.5638], ["Si", 0.3331, 0.4999, 0.5635], ["Si", 0.4997, 0.833, 0.5635], ["Si", 0.5002, 0.3341, 0.5638], ["Si", 0.6656, 0.667, 0.564], ["Si", 0.833, 0.0002, 0.563], ["Si", 0.6662, 0.1671, 0.5633], ["Si", 0.8331, 0.5012, 0.5633], ["Si", 0.0004, 0.8343, 0.5637], ["Si", 0.0005, 0.3342, 0.563], ["C", 0.1667, 0.5, 0.5493], ["C", 0.3333, 0.8333, 0.5493], ["C", 0.1667, 1.0, 0.5493], ["C", 0.3333, 0.3333, 0.5493], ["C", 0.5, 0.6667, 0.5493], ["C", 0.5, 0.1667, 0.5493], ["C", 0.6667, 0.5, 0.5493], ["C", 0.8333, 0.8333, 0.5493], ["C", 0.6667, 1.0, 0.5493], ["C", 0.8333, 0.3333, 0.5493], ["C", 0.0, 0.6667, 0.5493], ["C", 0.0, 0.1667, 0.5493], ["Si", 0.1667, 0.5, 0.5064], ["Si", 0.3333, 0.8333, 0.5064], ["Si", 0.1667, 1.0, 0.5064], ["Si", 0.3333, 0.3333, 0.5064], ["Si", 0.5, 0.6667, 0.5064], ["Si", 0.5, 0.1667, 0.5064], ["Si", 0.6667, 0.5, 0.5064], ["Si", 0.8333, 0.8333, 0.5064], ["Si", 0.6667, 1.0, 0.5064], ["Si", 0.8333, 0.3333, 0.5064], ["Si", 0.0, 0.6667, 0.5064], ["Si", 0.0, 0.1667, 0.5064], ["C", 0.1667, 0.6667, 0.4922], ["C", 0.3333, 0.0, 0.4922], ["C", 0.1667, 0.1667, 0.4922], ["C", 0.3333, 0.5, 0.4922], ["C", 0.5, 0.8333, 0.4922], ["C", 0.5, 0.3333, 0.4922], ["C", 0.6667, 0.6667, 0.4922], ["C", 0.8333, 0.0, 0.4922], ["C", 0.6667, 0.1667, 0.4922], ["C", 0.8333, 0.5, 0.4922], ["C", 0.0, 0.8333, 0.4922], ["C", 0.0, 0.3333, 0.4922], ["Si", 0.1667, 0.6667, 0.4494], ["Si", 0.3333, 0.0, 0.4494], ["Si", 0.1667, 0.1667, 0.4494], ["Si", 0.3333, 0.5, 0.4494], ["Si", 0.5, 0.8333, 0.4494], ["Si", 0.5, 0.3333, 0.4494], ["Si", 0.6667, 0.6667, 0.4494], ["Si", 0.8333, 0.0, 0.4494], ["Si", 0.6667, 0.1667, 0.4494], ["Si", 0.8333, 0.5, 0.4494], ["Si", 0.0, 0.8333, 0.4494], ["Si", 0.0, 0.3333, 0.4494], ["C", 1.0, 0.5, 0.4353], ["C", 0.1667, 0.8333, 0.4353], ["C", 0.0, 0.0, 0.4353], ["C", 0.1667, 0.3333, 0.4353], ["C", 0.3333, 0.6667, 0.4353], ["C", 0.3333, 0.1667, 0.4353], ["C", 0.5, 0.5, 0.4353], ["C", 0.6667, 0.8333, 0.4353], ["C", 0.5, 1.0, 0.4353], ["C", 0.6667, 0.3333, 0.4353], ["C", 0.8333, 0.6667, 0.4353], ["C", 0.8333, 0.1667, 0.4353], ["Si", 1.0, 0.5, 0.3924], ["Si", 0.1667, 0.8333, 0.3924], ["Si", 0.0, 0.0, 0.3924], ["Si", 0.1667, 0.3333, 0.3924], ["Si", 0.3333, 0.6667, 0.3924], ["Si", 0.3333, 0.1667, 0.3924], ["Si", 0.5, 0.5, 0.3924], ["Si", 0.6667, 0.8333, 0.3924], ["Si", 0.5, 1.0, 0.3924], ["Si", 0.6667, 0.3333, 0.3924], ["Si", 0.8333, 0.6667, 0.3924], ["Si", 0.8333, 0.1667, 0.3924], ["C", 0.1667, 0.6667, 0.3781], ["C", 0.3333, 0.0, 0.3781], ["C", 0.1667, 0.1667, 0.3781], ["C", 0.3333, 0.5, 0.3781], ["C", 0.5, 0.8333, 0.3781], ["C", 0.5, 0.3333, 0.3781], ["C", 0.6667, 0.6667, 0.3781], ["C", 0.8333, 0.0, 0.3781], ["C", 0.6667, 0.1667, 0.3781], ["C", 0.8333, 0.5, 0.3781], ["C", 0.0, 0.8333, 0.3781], ["C", 0.0, 0.3333, 0.3781], ["H", 0.1667, 0.6667, 0.3539], ["H", 0.3333, 0.0, 0.3539], ["H", 0.1667, 0.1667, 0.3539], ["H", 0.3333, 0.5, 0.3539], ["H", 0.5, 0.8333, 0.3539], ["H", 0.5, 0.3333, 0.3539], ["H", 0.6667, 0.6667, 0.3539], ["H", 0.8333, 0.0, 0.3539], ["H", 0.6667, 0.1667, 0.3539], ["H", 0.8333, 0.5, 0.3539], ["H", 0.0, 0.8333, 0.3539], ["H", 0.0, 0.3333, 0.3539], ["Si", 0.0018, 0.5019, 0.0005], ["Si", 0.1662, 0.8384, 0.001], ["Si", 0.0017, 0.0023, 0.0026], ["Si", 0.1671, 0.3394, 0.9981], ["Si", 0.3367, 0.6726, 0.9983], ["Si", 0.3358, 0.1686, 0.9987], ["Si", 0.5041, 0.5095, 0.998], ["Si", 0.6739, 0.8354, 0.0004], ["Si", 0.5009, 0.0012, 0.0003], ["Si", 0.6671, 0.3323, 0.9997], ["Si", 0.8337, 0.6676, 0.0005], ["Si", 0.8329, 0.1619, 0.0004], ["C", 0.1693, 0.6705, 0.0133], ["C", 0.3339, 0.0023, 0.0147], ["C", 0.17, 0.172, 0.0131], ["C", 0.3356, 0.5045, 0.0127], ["C", 0.5041, 0.8348, 0.0133], ["C", 0.5012, 0.3387, 0.0126], ["C", 0.6688, 0.6677, 0.0146], ["C", 0.8352, 0.0002, 0.016], ["C", 0.6686, 0.1671, 0.0145], ["C", 0.8348, 0.5013, 0.0137], ["C", 0.999, 0.8336, 0.0154], ["C", 0.9991, 0.3338, 0.0138], ["Si", 0.1676, 0.6674, 0.0567], ["Si", 0.3334, 0.0006, 0.057], ["Si", 0.1679, 0.1683, 0.0565], ["Si", 0.334, 0.5007, 0.0562], ["Si", 0.5006, 0.8333, 0.0566], ["Si", 0.4999, 0.3345, 0.0561], ["Si", 0.6667, 0.6664, 0.0571], ["Si", 0.8332, 0.9999, 0.0578], ["Si", 0.667, 0.1668, 0.057], ["Si", 0.8334, 0.5, 0.0569], ["Si", 0.9995, 0.8331, 0.0577], ["Si", 0.9997, 0.3332, 0.0568], ["C", 0.1667, 0.5, 0.0711], ["C", 0.3333, 0.8333, 0.0711], ["C", 0.1667, 1.0, 0.0711], ["C", 0.3333, 0.3333, 0.0711], ["C", 0.5, 0.6667, 0.0711], ["C", 0.5, 0.1667, 0.0711], ["C", 0.6667, 0.5, 0.0711], ["C", 0.8333, 0.8333, 0.0711], ["C", 0.6667, 1.0, 0.0711], ["C", 0.8333, 0.3333, 0.0711], ["C", 0.0, 0.6667, 0.0711], ["C", 0.0, 0.1667, 0.0711], ["Si", 0.1667, 0.5, 0.114], ["Si", 0.3333, 0.8333, 0.114], ["Si", 0.1667, 1.0, 0.114], ["Si", 0.3333, 0.3333, 0.114], ["Si", 0.5, 0.6667, 0.114], ["Si", 0.5, 0.1667, 0.114], ["Si", 0.6667, 0.5, 0.114], ["Si", 0.8333, 0.8333, 0.114], ["Si", 0.6667, 1.0, 0.114], ["Si", 0.8333, 0.3333, 0.114], ["Si", 0.0, 0.6667, 0.114], ["Si", 0.0, 0.1667, 0.114], ["C", 0.1667, 0.6667, 0.1283], ["C", 0.3333, 0.0, 0.1283], ["C", 0.1667, 0.1667, 0.1283], ["C", 0.3333, 0.5, 0.1283], ["C", 0.5, 0.8333, 0.1283], ["C", 0.5, 0.3333, 0.1283], ["C", 0.6667, 0.6667, 0.1283], ["C", 0.8333, 0.0, 0.1283], ["C", 0.6667, 0.1667, 0.1283], ["C", 0.8333, 0.5, 0.1283], ["C", 0.0, 0.8333, 0.1283], ["C", 0.0, 0.3333, 0.1283], ["Si", 0.1667, 0.6667, 0.171], ["Si", 0.3333, 0.0, 0.171], ["Si", 0.1667, 0.1667, 0.171], ["Si", 0.3333, 0.5, 0.171], ["Si", 0.5, 0.8333, 0.171], ["Si", 0.5, 0.3333, 0.171], ["Si", 0.6667, 0.6667, 0.171], ["Si", 0.8333, 0.0, 0.171], ["Si", 0.6667, 0.1667, 0.171], ["Si", 0.8333, 0.5, 0.171], ["Si", 0.0, 0.8333, 0.171], ["Si", 0.0, 0.3333, 0.171], ["C", 1.0, 0.5, 0.1851], ["C", 0.1667, 0.8333, 0.1851], ["C", 0.0, 0.0, 0.1851], ["C", 0.1667, 0.3333, 0.1851], ["C", 0.3333, 0.6667, 0.1851], ["C", 0.3333, 0.1667, 0.1851], ["C", 0.5, 0.5, 0.1851], ["C", 0.6667, 0.8333, 0.1851], ["C", 0.5, 1.0, 0.1851], ["C", 0.6667, 0.3333, 0.1851], ["C", 0.8333, 0.6667, 0.1851], ["C", 0.8333, 0.1667, 0.1851], ["Si", 1.0, 0.5, 0.228], ["Si", 0.1667, 0.8333, 0.228], ["Si", 0.0, 0.0, 0.228], ["Si", 0.1667, 0.3333, 0.228], ["Si", 0.3333, 0.6667, 0.228], ["Si", 0.3333, 0.1667, 0.228], ["Si", 0.5, 0.5, 0.228], ["Si", 0.6667, 0.8333, 0.228], ["Si", 0.5, 1.0, 0.228], ["Si", 0.6667, 0.3333, 0.228], ["Si", 0.8333, 0.6667, 0.228], ["Si", 0.8333, 0.1667, 0.228], ["C", 0.1667, 0.6667, 0.2423], ["C", 0.3333, 0.0, 0.2423], ["C", 0.1667, 0.1667, 0.2423], ["C", 0.3333, 0.5, 0.2423], ["C", 0.5, 0.8333, 0.2423], ["C", 0.5, 0.3333, 0.2423], ["C", 0.6667, 0.6667, 0.2423], ["C", 0.8333, 0.0, 0.2423], ["C", 0.6667, 0.1667, 0.2423], ["C", 0.8333, 0.5, 0.2423], ["C", 0.0, 0.8333, 0.2423], ["C", 0.0, 0.3333, 0.2423], ["H", 0.1667, 0.6667, 0.2665], ["H", 0.3333, 0.0, 0.2665], ["H", 0.1667, 0.1667, 0.2665], ["H", 0.3333, 0.5, 0.2665], ["H", 0.5, 0.8333, 0.2665], ["H", 0.5, 0.3333, 0.2665], ["H", 0.6667, 0.6667, 0.2665], ["H", 0.8333, 0.0, 0.2665], ["H", 0.6667, 0.1667, 0.2665], ["H", 0.8333, 0.5, 0.2665], ["H", 0.0, 0.8333, 0.2665], ["H", 0.0, 0.3333, 0.2665], ["Hf", 0.7991, 0.3221, 0.8925], ["Be", 0.848, 0.9866, 0.9514], ["O", 0.1507, 0.8932, 0.8532], ["O", 0.3311, 0.6536, 0.6574], ["O", 0.4737, 0.4828, 0.659], ["O", 0.1147, 0.2207, 0.7522], ["Hf", 0.1355, 0.6737, 0.7421], ["O", 0.7063, 0.8368, 0.9634], ["O", 0.045, 0.9541, 0.8115], ["O", 0.6166, 0.3253, 0.906], ["O", 0.3521, 0.8812, 0.7951], ["O", 0.6443, 0.9058, 0.8792], ["Hf", 0.7846, 0.2351, 0.8234], ["Be", 0.6337, 0.3106, 0.7745], ["Hf", 0.574, 0.687, 0.8803], ["O", 0.3574, 0.1257, 0.8988], ["O", 0.8669, 0.0205, 0.9159], ["O", 0.7318, 0.727, 0.9108], ["Be", 0.5847, 0.1208, 0.726], ["Be", 0.6699, 0.584, 0.7782], ["O", 0.2371, 0.5635, 0.8189], ["Be", 0.4933, 0.8498, 0.7287], ["O", 0.3566, 0.1669, 0.6577], ["Hf", 0.4147, 0.7128, 0.8021], ["O", 0.6708, 0.6742, 0.7501], ["O", 0.7815, 0.6967, 0.8017], ["Be", 0.8388, 0.1516, 0.9284], ["Be", 0.8283, 0.8664, 0.6722], ["Be", 0.7258, 0.7965, 0.8144], ["O", 0.368, 0.3806, 0.7173], ["Hf", 0.3421, 0.3312, 0.7678], ["O", 0.4083, 0.5675, 0.7712], ["Be", 0.8052, 0.8019, 0.738], ["O", 0.4019, 0.1569, 0.8343], ["O", 0.681, 0.8663, 0.6586], ["O", 0.5523, 0.878, 0.7648], ["O", 0.5736, 0.1532, 0.7599], ["O", 0.0263, 0.4781, 0.764], ["O", 0.0077, 0.5051, 0.9624], ["Hf", 0.9679, 0.3078, 0.7345], ["O", 0.8274, 0.665, 0.9624], ["O", 0.186, 0.845, 0.6572], ["O", 0.5617, 0.4105, 0.7753], ["O", 0.6778, 0.1242, 0.916], ["Be", 0.4187, 0.6018, 0.9442], ["O", 0.801, 0.9557, 0.8036], ["O", 0.6743, 0.4847, 0.7077], ["O", 0.8959, 0.5363, 0.8987], ["O", 0.5225, 0.5552, 0.9604], ["O", 0.4193, 0.9109, 0.9059], ["Be", 0.0826, 0.936, 0.9492], ["Be", 0.9307, 0.522, 0.7831], ["O", 0.2248, 0.3033, 0.8054], ["Be", 0.5825, 0.9754, 0.8997], ["O", 0.9028, 0.9263, 0.8666], ["O", 0.5049, 0.4811, 0.8674], ["Be", 0.0148, 0.917, 0.8467], ["Be", 0.8165, 0.0216, 0.8771], ["Hf", 0.4939, 0.3371, 0.6894], ["O", 0.9637, 0.4785, 0.6569], ["O", 0.4944, 0.1642, 0.7058], ["Hf", 0.8548, 0.5519, 0.6872], ["Hf", 0.3301, 0.9704, 0.689], ["O", 0.8455, 0.183, 0.6557], ["Be", 0.998, 0.1836, 0.6681], ["O", 0.8329, 0.1783, 0.8645], ["Be", 0.698, 0.692, 0.9469], ["O", 0.4209, 0.6527, 0.9108], ["Be", 0.7129, 0.0002, 0.7812], ["Be", 0.9401, 0.7965, 0.787], ["O", 0.9949, 0.9939, 0.965], ["Be", 0.6129, 0.9581, 0.6764], ["Hf", 0.0396, 0.0398, 0.7221], ["O", 0.0124, 0.6956, 0.7783], ["O", 0.6581, 0.3182, 0.9632], ["Hf", 0.5021, 0.298, 0.868], ["O", 0.5034, 0.9878, 0.657], ["O", 0.2857, 0.1231, 0.7742], ["O", 0.5693, 0.7283, 0.8301], ["O", 0.3248, 0.8358, 0.7237], ["O", 0.3408, 0.1577, 0.9618], ["O", 0.9905, 0.2813, 0.8133], ["O", 0.1426, 0.8435, 0.9641], ["Be", 0.1582, 0.399, 0.8152], ["O", 0.0051, 0.6839, 0.7145], ["O", 0.4954, 0.0037, 0.964], ["Hf", 0.3192, 0.5249, 0.6913], ["O", 0.1561, 0.5078, 0.7161], ["O", 0.5998, 0.9929, 0.7098], ["O", 0.95, 0.3146, 0.9196], ["O", 0.8365, 0.1276, 0.9643], ["O", 0.1797, 0.7144, 0.9144], ["O", 0.1515, 0.3277, 0.6575], ["Hf", 0.9852, 0.6485, 0.9334], ["Be", 0.3407, 0.7471, 0.9224], ["O", 0.8481, 0.1345, 0.7626], ["O", 0.6864, 0.3451, 0.6577], ["Hf", 0.0049, 0.1168, 0.7917], ["O", 0.0382, 0.8723, 0.916], ["O", 0.8357, 0.6947, 0.6578], ["O", 0.9914, 0.1825, 0.7025], ["O", 0.6967, 0.3215, 0.8517], ["O", 0.1594, 0.36, 0.9618], ["O", 0.1948, 0.0191, 0.7077], ["O", 0.8482, 0.8693, 0.7064], ["Be", 0.5156, 0.0054, 0.7799], ["O", 0.6329, 0.0582, 0.8063], ["Hf", 0.2314, 0.9114, 0.8938], ["Be", 0.5194, 0.6473, 0.7446], ["Be", 0.8857, 0.8851, 0.9022], ["O", 0.4677, 0.6924, 0.7159], ["O", 0.8427, 0.3445, 0.7055], ["Hf", 0.2643, 0.0016, 0.8097], ["Hf", 0.5065, 0.1606, 0.9369], ["Be", 0.8333, 0.3126, 0.6704], ["O", 0.7855, 0.3846, 0.7917], ["Be", 0.0479, 0.3885, 0.9463], ["O", 0.345, 0.6781, 0.9607], ["O", 0.9754, 0.0142, 0.6572], ["O", 0.9451, 0.9053, 0.7585]]}, "structure_after_r2scan": {"lattice_angstrom": [[9.228, 5.328, 0.0], [-9.228, 5.328, 0.0], [0.0, 0.0, 44.168]], "sites_fractional": [["Si", 0.9952, 0.4965, 0.6196], ["Si", 0.1681, 0.833, 0.6208], ["Si", 0.998, 0.0, 0.62], ["Si", 0.1653, 0.3323, 0.6204], ["Si", 0.3303, 0.6627, 0.6212], ["Si", 0.3348, 0.1634, 0.621], ["Si", 0.4929, 0.4958, 0.6217], ["Si", 0.6647, 0.8364, 0.6207], ["Si", 0.4987, 0.9968, 0.62], ["Si", 0.6648, 0.3374, 0.6203], ["Si", 0.8319, 0.6711, 0.6205], ["Si", 0.8345, 0.1679, 0.6184], ["C", 0.164, 0.664, 0.607], ["C", 0.3338, 0.9985, 0.6059], ["C", 0.167, 0.1653, 0.607], ["C", 0.3308, 0.498, 0.6063], ["C", 0.4974, 0.8305, 0.6063], ["C", 0.4976, 0.3332, 0.6063], ["C", 0.6622, 0.6664, 0.6078], ["C", 0.8315, 0.9997, 0.6053], ["C", 0.6658, 0.1681, 0.6071], ["C", 0.832, 0.5034, 0.6061], ["C", 0.0004, 0.8346, 0.6067], ["C", 0.0002, 0.3338, 0.6051], ["Si", 0.1662, 0.666, 0.5638], ["Si", 0.3335, 0.9997, 0.5635], ["Si", 0.1669, 0.1663, 0.5638], ["Si", 0.3328, 0.4994, 0.5636], ["Si", 0.4994, 0.8324, 0.5636], ["Si", 0.4993, 0.3334, 0.5636], ["Si", 0.6653, 0.6663, 0.5641], ["Si", 0.8329, 0.9997, 0.5631], ["Si", 0.6662, 0.167, 0.5636], ["Si", 0.8331, 0.501, 0.5634], ["Si", 0.0003, 0.8336, 0.5637], ["Si", 0.0005, 0.3337, 0.563], ["C", 0.1667, 0.5, 0.5493], ["C", 0.3333, 0.8333, 0.5493], ["C", 0.1667, 1.0, 0.5493], ["C", 0.3333, 0.3333, 0.5493], ["C", 0.5, 0.6667, 0.5493], ["C", 0.5, 0.1667, 0.5493], ["C", 0.6667, 0.5, 0.5493], ["C", 0.8333, 0.8333, 0.5493], ["C", 0.6667, 1.0, 0.5493], ["C", 0.8333, 0.3333, 0.5493], ["C", 0.0, 0.6667, 0.5493], ["C", 0.0, 0.1667, 0.5493], ["Si", 0.1667, 0.5, 0.5064], ["Si", 0.3333, 0.8333, 0.5064], ["Si", 0.1667, 1.0, 0.5064], ["Si", 0.3333, 0.3333, 0.5064], ["Si", 0.5, 0.6667, 0.5064], ["Si", 0.5, 0.1667, 0.5064], ["Si", 0.6667, 0.5, 0.5064], ["Si", 0.8333, 0.8333, 0.5064], ["Si", 0.6667, 1.0, 0.5064], ["Si", 0.8333, 0.3333, 0.5064], ["Si", 0.0, 0.6667, 0.5064], ["Si", 0.0, 0.1667, 0.5064], ["C", 0.1667, 0.6667, 0.4922], ["C", 0.3333, 0.0, 0.4922], ["C", 0.1667, 0.1667, 0.4922], ["C", 0.3333, 0.5, 0.4922], ["C", 0.5, 0.8333, 0.4922], ["C", 0.5, 0.3333, 0.4922], ["C", 0.6667, 0.6667, 0.4922], ["C", 0.8333, 0.0, 0.4922], ["C", 0.6667, 0.1667, 0.4922], ["C", 0.8333, 0.5, 0.4922], ["C", 0.0, 0.8333, 0.4922], ["C", 0.0, 0.3333, 0.4922], ["Si", 0.1667, 0.6667, 0.4494], ["Si", 0.3333, 0.0, 0.4494], ["Si", 0.1667, 0.1667, 0.4494], ["Si", 0.3333, 0.5, 0.4494], ["Si", 0.5, 0.8333, 0.4494], ["Si", 0.5, 0.3333, 0.4494], ["Si", 0.6667, 0.6667, 0.4494], ["Si", 0.8333, 0.0, 0.4494], ["Si", 0.6667, 0.1667, 0.4494], ["Si", 0.8333, 0.5, 0.4494], ["Si", 0.0, 0.8333, 0.4494], ["Si", 0.0, 0.3333, 0.4494], ["C", 1.0, 0.5, 0.4353], ["C", 0.1667, 0.8333, 0.4353], ["C", 0.0, 0.0, 0.4353], ["C", 0.1667, 0.3333, 0.4353], ["C", 0.3333, 0.6667, 0.4353], ["C", 0.3333, 0.1667, 0.4353], ["C", 0.5, 0.5, 0.4353], ["C", 0.6667, 0.8333, 0.4353], ["C", 0.5, 1.0, 0.4353], ["C", 0.6667, 0.3333, 0.4353], ["C", 0.8333, 0.6667, 0.4353], ["C", 0.8333, 0.1667, 0.4353], ["Si", 1.0, 0.5, 0.3924], ["Si", 0.1667, 0.8333, 0.3924], ["Si", 0.0, 0.0, 0.3924], ["Si", 0.1667, 0.3333, 0.3924], ["Si", 0.3333, 0.6667, 0.3924], ["Si", 0.3333, 0.1667, 0.3924], ["Si", 0.5, 0.5, 0.3924], ["Si", 0.6667, 0.8333, 0.3924], ["Si", 0.5, 1.0, 0.3924], ["Si", 0.6667, 0.3333, 0.3924], ["Si", 0.8333, 0.6667, 0.3924], ["Si", 0.8333, 0.1667, 0.3924], ["C", 0.1667, 0.6667, 0.3781], ["C", 0.3333, 0.0, 0.3781], ["C", 0.1667, 0.1667, 0.3781], ["C", 0.3333, 0.5, 0.3781], ["C", 0.5, 0.8333, 0.3781], ["C", 0.5, 0.3333, 0.3781], ["C", 0.6667, 0.6667, 0.3781], ["C", 0.8333, 0.0, 0.3781], ["C", 0.6667, 0.1667, 0.3781], ["C", 0.8333, 0.5, 0.3781], ["C", 0.0, 0.8333, 0.3781], ["C", 0.0, 0.3333, 0.3781], ["H", 0.1667, 0.6667, 0.3539], ["H", 0.3333, 0.0, 0.3539], ["H", 0.1667, 0.1667, 0.3539], ["H", 0.3333, 0.5, 0.3539], ["H", 0.5, 0.8333, 0.3539], ["H", 0.5, 0.3333, 0.3539], ["H", 0.6667, 0.6667, 0.3539], ["H", 0.8333, 0.0, 0.3539], ["H", 0.6667, 0.1667, 0.3539], ["H", 0.8333, 0.5, 0.3539], ["H", 0.0, 0.8333, 0.3539], ["H", 0.0, 0.3333, 0.3539], ["Si", 0.0006, 0.4986, 0.0006], ["Si", 0.1655, 0.8358, 0.001], ["Si", 0.0015, 0.0, 0.0025], ["Si", 0.1666, 0.337, 0.9983], ["Si", 0.336, 0.67, 0.9983], ["Si", 0.3358, 0.167, 0.9991], ["Si", 0.5034, 0.5067, 0.9985], ["Si", 0.6728, 0.8329, 0.0006], ["Si", 0.5, 0.9991, 0.0004], ["Si", 0.6667, 0.3305, 0.9998], ["Si", 0.833, 0.6653, 0.0008], ["Si", 0.8323, 0.1592, 0.0004], ["C", 0.1684, 0.668, 0.0131], ["C", 0.3332, 0.0, 0.0147], ["C", 0.1694, 0.17, 0.0131], ["C", 0.3348, 0.5022, 0.0129], ["C", 0.5033, 0.833, 0.0133], ["C", 0.5013, 0.337, 0.0129], ["C", 0.6681, 0.6658, 0.0148], ["C", 0.8349, 0.9981, 0.0159], ["C", 0.6683, 0.1651, 0.0143], ["C", 0.8343, 0.4991, 0.0138], ["C", 0.9987, 0.8318, 0.0155], ["C", 0.9983, 0.3312, 0.0138], ["Si", 0.1675, 0.667, 0.0566], ["Si", 0.3332, 0.0001, 0.057], ["Si", 0.1677, 0.1679, 0.0565], ["Si", 0.3338, 0.5003, 0.0562], ["Si", 0.5006, 0.833, 0.0565], ["Si", 0.4999, 0.3343, 0.0563], ["Si", 0.6667, 0.6662, 0.0572], ["Si", 0.8332, 0.9994, 0.0578], ["Si", 0.6671, 0.1664, 0.0569], ["Si", 0.8333, 0.4995, 0.0569], ["Si", 0.9994, 0.8327, 0.0576], ["Si", 0.9993, 0.3326, 0.0568], ["C", 0.1667, 0.5, 0.0711], ["C", 0.3333, 0.8333, 0.0711], ["C", 0.1667, 1.0, 0.0711], ["C", 0.3333, 0.3333, 0.0711], ["C", 0.5, 0.6667, 0.0711], ["C", 0.5, 0.1667, 0.0711], ["C", 0.6667, 0.5, 0.0711], ["C", 0.8333, 0.8333, 0.0711], ["C", 0.6667, 1.0, 0.0711], ["C", 0.8333, 0.3333, 0.0711], ["C", 0.0, 0.6667, 0.0711], ["C", 0.0, 0.1667, 0.0711], ["Si", 0.1667, 0.5, 0.114], ["Si", 0.3333, 0.8333, 0.114], ["Si", 0.1667, 1.0, 0.114], ["Si", 0.3333, 0.3333, 0.114], ["Si", 0.5, 0.6667, 0.114], ["Si", 0.5, 0.1667, 0.114], ["Si", 0.6667, 0.5, 0.114], ["Si", 0.8333, 0.8333, 0.114], ["Si", 0.6667, 1.0, 0.114], ["Si", 0.8333, 0.3333, 0.114], ["Si", 0.0, 0.6667, 0.114], ["Si", 0.0, 0.1667, 0.114], ["C", 0.1667, 0.6667, 0.1283], ["C", 0.3333, 0.0, 0.1283], ["C", 0.1667, 0.1667, 0.1283], ["C", 0.3333, 0.5, 0.1283], ["C", 0.5, 0.8333, 0.1283], ["C", 0.5, 0.3333, 0.1283], ["C", 0.6667, 0.6667, 0.1283], ["C", 0.8333, 0.0, 0.1283], ["C", 0.6667, 0.1667, 0.1283], ["C", 0.8333, 0.5, 0.1283], ["C", 0.0, 0.8333, 0.1283], ["C", 0.0, 0.3333, 0.1283], ["Si", 0.1667, 0.6667, 0.171], ["Si", 0.3333, 0.0, 0.171], ["Si", 0.1667, 0.1667, 0.171], ["Si", 0.3333, 0.5, 0.171], ["Si", 0.5, 0.8333, 0.171], ["Si", 0.5, 0.3333, 0.171], ["Si", 0.6667, 0.6667, 0.171], ["Si", 0.8333, 0.0, 0.171], ["Si", 0.6667, 0.1667, 0.171], ["Si", 0.8333, 0.5, 0.171], ["Si", 0.0, 0.8333, 0.171], ["Si", 0.0, 0.3333, 0.171], ["C", 1.0, 0.5, 0.1851], ["C", 0.1667, 0.8333, 0.1851], ["C", 0.0, 0.0, 0.1851], ["C", 0.1667, 0.3333, 0.1851], ["C", 0.3333, 0.6667, 0.1851], ["C", 0.3333, 0.1667, 0.1851], ["C", 0.5, 0.5, 0.1851], ["C", 0.6667, 0.8333, 0.1851], ["C", 0.5, 1.0, 0.1851], ["C", 0.6667, 0.3333, 0.1851], ["C", 0.8333, 0.6667, 0.1851], ["C", 0.8333, 0.1667, 0.1851], ["Si", 1.0, 0.5, 0.228], ["Si", 0.1667, 0.8333, 0.228], ["Si", 0.0, 0.0, 0.228], ["Si", 0.1667, 0.3333, 0.228], ["Si", 0.3333, 0.6667, 0.228], ["Si", 0.3333, 0.1667, 0.228], ["Si", 0.5, 0.5, 0.228], ["Si", 0.6667, 0.8333, 0.228], ["Si", 0.5, 1.0, 0.228], ["Si", 0.6667, 0.3333, 0.228], ["Si", 0.8333, 0.6667, 0.228], ["Si", 0.8333, 0.1667, 0.228], ["C", 0.1667, 0.6667, 0.2423], ["C", 0.3333, 0.0, 0.2423], ["C", 0.1667, 0.1667, 0.2423], ["C", 0.3333, 0.5, 0.2423], ["C", 0.5, 0.8333, 0.2423], ["C", 0.5, 0.3333, 0.2423], ["C", 0.6667, 0.6667, 0.2423], ["C", 0.8333, 0.0, 0.2423], ["C", 0.6667, 0.1667, 0.2423], ["C", 0.8333, 0.5, 0.2423], ["C", 0.0, 0.8333, 0.2423], ["C", 0.0, 0.3333, 0.2423], ["H", 0.1667, 0.6667, 0.2665], ["H", 0.3333, 0.0, 0.2665], ["H", 0.1667, 0.1667, 0.2665], ["H", 0.3333, 0.5, 0.2665], ["H", 0.5, 0.8333, 0.2665], ["H", 0.5, 0.3333, 0.2665], ["H", 0.6667, 0.6667, 0.2665], ["H", 0.8333, 0.0, 0.2665], ["H", 0.6667, 0.1667, 0.2665], ["H", 0.8333, 0.5, 0.2665], ["H", 0.0, 0.8333, 0.2665], ["H", 0.0, 0.3333, 0.2665], ["Hf", 0.7971, 0.3116, 0.892], ["Be", 0.8465, 0.9802, 0.9516], ["O", 0.1471, 0.8782, 0.8541], ["O", 0.3298, 0.6485, 0.6579], ["O", 0.4694, 0.4762, 0.6592], ["O", 0.1126, 0.2031, 0.752], ["Hf", 0.1295, 0.6551, 0.7404], ["O", 0.7054, 0.8321, 0.9636], ["O", 0.0415, 0.9363, 0.8119], ["O", 0.6163, 0.3164, 0.9055], ["O", 0.3515, 0.8653, 0.7962], ["O", 0.6402, 0.8927, 0.8799], ["Hf", 0.782, 0.2188, 0.8233], ["Be", 0.6306, 0.2941, 0.7744], ["Hf", 0.5703, 0.6742, 0.8809], ["O", 0.3556, 0.1143, 0.8993], ["O", 0.8644, 0.011, 0.9159], ["O", 0.7282, 0.7162, 0.9114], ["Be", 0.5774, 0.1048, 0.726], ["Be", 0.6669, 0.5673, 0.7784], ["O", 0.2364, 0.5456, 0.8201], ["Be", 0.4898, 0.835, 0.729], ["O", 0.3524, 0.1583, 0.6577], ["Hf", 0.4109, 0.6948, 0.8025], ["O", 0.6678, 0.659, 0.7506], ["O", 0.7782, 0.6794, 0.8021], ["Be", 0.8364, 0.1434, 0.9282], ["Be", 0.8244, 0.8478, 0.6719], ["Be", 0.7231, 0.7799, 0.8148], ["O", 0.3658, 0.37, 0.7173], ["Hf", 0.3399, 0.315, 0.7673], ["O", 0.4059, 0.551, 0.7714], ["Be", 0.8018, 0.7862, 0.7381], ["O", 0.3989, 0.1367, 0.8352], ["O", 0.6794, 0.8582, 0.6587], ["O", 0.5496, 0.8626, 0.7649], ["O", 0.5689, 0.136, 0.76], ["O", 0.0285, 0.463, 0.7645], ["O", 0.0024, 0.4966, 0.9625], ["Hf", 0.97, 0.2924, 0.7355], ["O", 0.8259, 0.6605, 0.9628], ["O", 0.1834, 0.8381, 0.6572], ["O", 0.5593, 0.3941, 0.7758], ["O", 0.6754, 0.1147, 0.9158], ["Be", 0.4132, 0.5909, 0.9447], ["O", 0.7982, 0.9387, 0.8039], ["O", 0.6709, 0.4669, 0.7101], ["O", 0.8923, 0.5256, 0.8987], ["O", 0.5208, 0.5499, 0.9609], ["O", 0.4152, 0.895, 0.9057], ["Be", 0.0747, 0.9241, 0.9491], ["Be", 0.9295, 0.5056, 0.7825], ["O", 0.2223, 0.2877, 0.805], ["Be", 0.5789, 0.9643, 0.9001], ["O", 0.8984, 0.9108, 0.8668], ["O", 0.5031, 0.4678, 0.8681], ["Be", 0.0108, 0.8999, 0.847], ["Be", 0.8122, 0.0085, 0.8773], ["Hf", 0.4929, 0.3261, 0.6887], ["O", 0.9652, 0.4702, 0.6566], ["O", 0.4907, 0.1526, 0.7059], ["Hf", 0.8407, 0.5324, 0.6863], ["Hf", 0.3277, 0.958, 0.6889], ["O", 0.8552, 0.1778, 0.6559], ["Be", 0.0018, 0.1668, 0.6679], ["O", 0.8294, 0.1633, 0.8646], ["Be", 0.6952, 0.6855, 0.9475], ["O", 0.4152, 0.638, 0.911], ["Be", 0.7107, 0.9832, 0.7814], ["Be", 0.9356, 0.7777, 0.7867], ["O", 0.9938, 0.989, 0.965], ["Be", 0.6082, 0.9455, 0.6763], ["Hf", 0.0343, 0.0223, 0.7217], ["O", 0.007, 0.6774, 0.7774], ["O", 0.6584, 0.317, 0.9633], ["Hf", 0.5002, 0.285, 0.8679], ["O", 0.5024, 0.9818, 0.6572], ["O", 0.2838, 0.1074, 0.7752], ["O", 0.567, 0.7134, 0.8305], ["O", 0.3193, 0.821, 0.724], ["O", 0.3437, 0.1596, 0.9623], ["O", 0.9877, 0.2635, 0.8136], ["O", 0.1404, 0.8381, 0.964], ["Be", 0.155, 0.3814, 0.8153], ["O", 0.9981, 0.6636, 0.713], ["O", 0.4941, 0.0014, 0.964], ["Hf", 0.3208, 0.5144, 0.6907], ["O", 0.1553, 0.4921, 0.7159], ["O", 0.5932, 0.978, 0.7099], ["O", 0.9484, 0.306, 0.9195], ["O", 0.8361, 0.1233, 0.9642], ["O", 0.174, 0.7024, 0.9151], ["O", 0.1505, 0.3197, 0.6576], ["Hf", 0.9789, 0.638, 0.9334], ["Be", 0.3355, 0.7341, 0.9223], ["O", 0.8465, 0.1154, 0.7625], ["O", 0.6687, 0.3589, 0.6573], ["Hf", 0.0029, 0.0981, 0.7917], ["O", 0.0324, 0.8613, 0.9161], ["O", 0.8318, 0.6893, 0.6582], ["O", 0.9922, 0.1703, 0.7023], ["O", 0.6944, 0.3081, 0.8512], ["O", 0.1587, 0.3565, 0.962], ["O", 0.1926, 0.0047, 0.7086], ["O", 0.8423, 0.8532, 0.7064], ["Be", 0.5127, 0.988, 0.7802], ["O", 0.6315, 0.0423, 0.8063], ["Hf", 0.2293, 0.9006, 0.8945], ["Be", 0.5159, 0.6313, 0.7447], ["Be", 0.8822, 0.8731, 0.9024], ["O", 0.4658, 0.6796, 0.7164], ["O", 0.8517, 0.3361, 0.7056], ["Hf", 0.2614, 0.9836, 0.8103], ["Hf", 0.5055, 0.159, 0.9377], ["Be", 0.8902, 0.318, 0.673], ["O", 0.7842, 0.3675, 0.791], ["Be", 0.0445, 0.3808, 0.9465], ["O", 0.3438, 0.6725, 0.9607], ["O", 0.9759, 0.0032, 0.6574], ["O", 0.9422, 0.889, 0.7585]]}, "definitions": "The barrier for holes is the channel's valence edge less the insulator's, and that for electrons is the insulator's conduction edge less the channel's. By our own rule, the glass's valence edge passes over one filled level for every 20 anions, which in oxides usually puts it 0.2 to 0.7 eV under the highest, and with nitrogen can put it further. Its conduction edge passes over up to as many empty levels that are spread over fewer than ten atoms.", "run_times": ["r²SCAN and HSE06 on the channel's crystal (8 atoms): 8 s on 16 vCPUs (Intel Xeon).", "melt, quench and vibrations of the glass with PET-MAD, 6 runs (120 atoms): 1,316 to 4,186 s each on 4 vCPUs (AMD EPYC, Intel Xeon).", "r²SCAN relaxation of the glass in the DFT code, 6 runs (120 atoms): 196 to 1,055 s each on 16 vCPUs (AMD EPYC, Intel Xeon).", "levels of the glass in the DFT code, once with HSE06 and twice with dielectric-dependent PBE0, 6 runs (120 atoms): 458 to 954 s each on 16 vCPUs (AMD EPYC, Intel Xeon).", "melt and quench of the insulator on the channel with PET-MAD, 10 runs (288 atoms): 1,137 to 2,599 s each on 16 vCPUs (AMD EPYC).", "r²SCAN relaxation of the stack in the DFT code, 10 runs (384 atoms): 212 to 496 s each on 16 vCPUs (Intel Xeon)."]}